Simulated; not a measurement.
{"formula": "ZrNiPtZn", "space_group": "I-4m2", "property": "magnetic ground state among collinear orders", "method": {"name": "r²SCAN", "program": "dft", "known_error": "On metals of V to Ni other than oxides and halides in our tests, it told rightly whether a magnet has a net moment or is an antiferromagnet in 82 of 96, made strong magnets' net moments 14% too large on average, and gave moments to 13 of 22 that have no magnetic order. Its competing phases and elements may have used any of our builds. Put on one zero, their energies agreed within 0.13 meV per atom in nine of ten, but about one magnetic run in fifty ended in another state."}, "notes": ["The moments are spins alone, and a site's is that within a sphere whose radius is about 0.4 of its atom's shortest bond.", "The values with spin–orbit coupling rest on a further run, with no atom moved and the spins started along c. All the others leave it out.", "Plain r²SCAN's moments in the antiferromagnetic metals that we tested were about right where the measured ones are large, but 1 to 2 μB too high where those are about 2 μB or less. Plain r²SCAN also gives moments, small or large, to many metals that have no magnetic order."], "caution": "Some of these results are doubtful; see the notes after them.", "values": {"magnetic_order": "antiferromagnetic", "kind_of_order_is_decided_in_this_method": false, "net_moment_μB_per_formula_unit": 0.0, "site_moments_μB": {"Ni": [0.32, -0.32], "Pt": [0.07, -0.07]}, "with_spin_orbit": {"sizes_of_spin_moments_μB": {"Ni": 0.32}}, "without_it_on_the_same_k_points": {"sizes_of_spin_moments_μB": {"Ni": 0.33}}, "list_of_orders": [{"order": "the ground state's order (spins opposed in all of the Ni–Ni pairs at 4.70 Å)", "energy_meV_per_magnetic_atom": -5.6}, {"order": "parallel spins (0.2 μB on Ni)", "energy_meV_per_magnetic_atom": 0}, {"order": "no moments", "energy_meV_per_magnetic_atom": 0.3}]}, "structure": {"cell": {"a": 4.041, "c": 7.426}, "sites": [["Zr", "2a", 0, 0, 0], ["Ni", "2c", 0, 0.5, 0.25], ["Pt", "2d", 0, 0.5, 0.75], ["Zn", "2b", 0, 0, 0.5]], "relaxed_in": "r²SCAN", "starting_structure": "a calculated one from the Alexandria database"}, "ground_state": {"method": "r²SCAN", "program": "dft", "energy_above_hull_meV_per_atom": 71}, "notes_on_the_results": {"notes": ["By their coarse meshes of k-points, the list's energies can be several meV off.", "The magnetic order is undecided, since the lowest states are too close to rank with confidence. The values are for one of them. Spins are parallel out to 4.04 Å, and opposed in all of the Ni–Ni pairs at 4.69 Å and in none at 5.71 Å. The spins form alternating (001) layers, 3.7 Å apart. DFT often gives a metal weak moments that the real one lacks, so this one's may not be real.", "This is the lowest state found from five collinear starts. The list's distances and energies, per Ni, are from rougher runs with fewer k-points, on the structure relaxed from parallel spins. With the two compared states relaxed and with the full k-points, this state lies 3.7 meV per Ni below parallel spins."]}}